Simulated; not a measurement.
{"formula": "Cs3Ta2Ni3S8", "space_group": "C2", "property": "electric field gradients and quadrupole couplings", "method": {"name": "r²SCAN+rVV10", "program": "our DFT code", "known_error": "In our tests on 74 crystals, none a known magnet or with a U, 83 quadrupole couplings lay typically 10% from the measured ones, but small ones can be far off, and in four salts with nearly degenerate d orbitals Fe's Mössbauer splittings were mostly 1.6 to 3 times too large."}, "notes": ["The gradients are for atoms at rest. Vzz is the tensor's principal value of largest size. A coupling is the size of eQVzz/h, for the isotope's tabulated quadrupole moment Q (Stone, IAEA, INDC(NDS)-0833, 2021). A site's number counts its element's sites in the structure's order.", "Spin–orbit coupling is left out, which can move the gradients at and beside Ta. In our tests it moved some heavy elements' by next to nothing, and Bi's in Bi₂Se₃ by over half.", "The remaining notes are on the crystal's structure and ground state.", "r²SCAN's large moments can open a gap in a chalcogenide or pnictide of Fe, Co or Ni that is really a metal, as FeSe is, though a real gap may also be over twice as wide.", "r²SCAN+rVV10 can choose the wrong magnetic order, or give one to a crystal that really has none."], "caution": "Some of these results are doubtful; see the notes after them.", "values": {"sites": {"Cs1": {"Vzz_1e21_V_per_m2": -8.96, "asymmetry": 0.08, "isotope": "133Cs", "quadrupole_coupling_size_MHz": 0.743, "highest_NQR_line_MHz": 0.159}, "Cs2": {"Vzz_1e21_V_per_m2": 4.63, "asymmetry": 0.95, "isotope": "133Cs", "quadrupole_coupling_size_MHz": 0.384, "highest_NQR_line_MHz": 0.074}, "Ni1": {"Vzz_1e21_V_per_m2": -11.1, "asymmetry": 0.45, "isotope": "61Ni", "quadrupole_coupling_size_MHz": 43.5, "highest_NQR_line_MHz": 22.5}, "Ni2": {"Vzz_1e21_V_per_m2": -13.9, "asymmetry": 0.77, "isotope": "61Ni", "quadrupole_coupling_size_MHz": 54.3, "highest_NQR_line_MHz": 29.7}, "Ta": {"Vzz_1e21_V_per_m2": 18.4, "asymmetry": 0.85, "isotope": "181Ta", "quadrupole_coupling_size_MHz": 1409, "highest_NQR_line_MHz": 278}, "S1": {"Vzz_1e21_V_per_m2": 4.22, "asymmetry": 0.48, "isotope": "33S", "quadrupole_coupling_size_MHz": 7.08, "highest_NQR_line_MHz": 3.67}, "S2": {"Vzz_1e21_V_per_m2": 4.66, "asymmetry": 0.59, "isotope": "33S", "quadrupole_coupling_size_MHz": 7.82, "highest_NQR_line_MHz": 4.13}, "S3": {"Vzz_1e21_V_per_m2": 5.87, "asymmetry": 0.15, "isotope": "33S", "quadrupole_coupling_size_MHz": 9.86, "highest_NQR_line_MHz": 4.95}, "S4": {"Vzz_1e21_V_per_m2": 4.69, "asymmetry": 0.46, "isotope": "33S", "quadrupole_coupling_size_MHz": 7.87, "highest_NQR_line_MHz": 4.07}}}, "structure": {"cell": {"a": 19.89, "b": 5.531, "c": 7.766, "beta": 99.01}, "sites": [["Cs", "2a", 0, 0, 0], ["Cs", "4c", 0.169, 0.5162, 0.1966], ["Ni", "2b", 0, 0.2795, 0.5], ["Ni", "4c", 0.1243, 0.7676, 0.6695], ["Ta", "4c", 0.1294, 0.2686, 0.6844], ["S", "4c", 0.04, 0.5111, 0.7359], ["S", "4c", 0.0867, 0.0307, 0.4485], ["S", "4c", 0.1635, 0.0049, 0.907], ["S", "4c", 0.2141, 0.527, 0.6423]], "relaxed_in": "r²SCAN+rVV10", "starting_structure": "a guess, made by putting other elements into another crystal's structure, and relaxing or resizing it with learned potentials"}, "ground_state": {"method": "r²SCAN+rVV10", "program": "our DFT code", "energy_above_hull_meV_per_atom": 36, "magnetic_order": "ferromagnetic", "kind_of_order_is_decided_in_this_method": false}, "notes_on_the_results": {"notes": ["By Löwdin's projections, S2's p orbital along the axis of Vzz holds 1.51 electrons, and the two across it 1.55 each on average; S3's p orbital along the axis of Vzz holds 1.49 electrons, and the two across it 1.55 each on average; S4's p orbital along the axis of Vzz holds 1.50 electrons, and the two across it 1.55 each on average. These counts move charge from anions to cations, so they compare only between sites with like neighbours, and to about 0.03 electron. In our tests an imbalance of under 0.2 electron followed the gradient poorly.", "The gradient at Ni1 and Ni2 is less sure than the known error says. In our repeats of gradients over 0.3 × 10²¹ V/m² that passed our other checks, our DFT code's and VASP's sizes differed by over a quarter at 17 of 48 sites of Ni and 12 of 44 of Ir, against 4% of all others.", "The gradients are those of the magnetic state, whose order, uneven filling of the orbitals or slight distortion can give a site a gradient or an asymmetry that the structure's symmetry forbids. Where it makes a site's atoms differ, the largest is given. Vzz runs from +3.90 to +4.22 at S1, from +4.05 to +4.66 at S2, from +4.55 to +4.69 at S4, from +4.40 to +4.63 at Cs2, from −13.9 to −11.6 at Ni2 and from +17.0 to +18.4 at Ta. An NQR line leaves out the hyperfine field of that order, which would split it.", "Where the asymmetry is near 1, Vzz's sign and axis say little.", "The remaining notes are on the crystal's structure and ground state.", "The crystal's relaxation moved far from the starting structure.", "The magnetic order is undecided, since an order that lay near or below parallel spins in rougher runs has no final run on this structure.", "A distortion to a lower symmetry strains the crystal by up to 0.5% and shifts atoms by up to 0.03 Å, which is averaged out in the structure that is given."]}, "run_times": {"this_property": ["Our DFT code, r²SCAN+rVV10 single point with electric field gradients (64 atoms, 64 k-points, spin-polarised): 23 min on 32 vCPUs (Intel Xeon).", "Our DFT code, r²SCAN+rVV10 single point (64 atoms, 64 k-points, spin-polarised): 24 min on 32 vCPUs (AMD EPYC).", "Together these used 25 vCPU-hours."]}}